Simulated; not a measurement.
{"formula": "Nb2Fe3Pt4", "space_group": "C2/m", "property": "magnetic ground state among collinear orders", "method": {"name": "r²SCAN", "program": "dft", "known_error": "On metals of V to Ni other than oxides and halides in our tests, it told rightly whether a magnet has a net moment or is an antiferromagnet in 82 of 96, made strong magnets' net moments 14% too large on average, and gave moments to 13 of 22 that have no magnetic order. Its competing phases and elements may have used any of our builds. Put on one zero, their energies agreed within 0.13 meV per atom in nine of ten, but about one magnetic run in fifty ended in another state."}, "notes": ["The moments are spins alone, and a site's is that within a sphere whose radius is about 0.4 of its atom's shortest bond.", "A label such as Fe1 counts that element's sites, in the structure's order.", "The values with spin–orbit coupling rest on a further run, with no atom moved and the spins started along c. All the others leave it out.", "Moments that are too large can reverse the polarisation's sign, as they do in iron.", "r²SCAN puts the magnetic metals Cr, Fe and Co too low in energy beside many of their compounds, so one that has been made can seem unstable, most of all where that element is among its competing phases.", "In our tests r²SCAN made most magnetic metals' net moments too large, a few by over half. A weak moment can be several times too large, and even a large one may not be real."], "caution": "Some of these results are doubtful; see the notes after them.", "values": {"magnetic_order": "ferromagnetic", "kind_of_order_is_decided_in_this_method": true, "net_moment_μB_per_formula_unit": 8.16, "magnetisation_T": 0.72, "site_moments_μB": {"Nb": -0.42, "Fe1": 2.98, "Fe2": 3.03, "Pt1": 0.15, "Pt2": 0.11}, "spin_polarisation_at_fermi_level_percent": -34, "with_spin_orbit": {"sizes_of_spin_moments_μB": {"Nb": 0.4, "Fe": 3.01, "Pt": 0.13}, "net_spin_moment_μB_per_formula_unit": 8.2}, "without_it_on_the_same_k_points": {"sizes_of_spin_moments_μB": {"Nb": 0.41, "Fe": 3.01, "Pt": 0.14}, "net_spin_moment_μB_per_formula_unit": 8.21}, "list_of_orders": [{"order": "parallel spins", "energy_meV_per_magnetic_atom": 0}, {"order": "spins opposed in all of the Fe2–Fe2 pairs at 2.70 Å, all at 2.80 Å and none of the Fe1–Fe2 pairs at 3.91 Å", "energy_meV_per_magnetic_atom": 71}, {"order": "spins opposed in none of the Fe2–Fe2 pairs at 2.70 Å, 1/4 at 2.80 Å and none of the Fe1–Fe2 pairs at 3.91 Å", "energy_meV_per_magnetic_atom": 86}]}, "structure": {"cell": {"a": 8.82, "b": 3.867, "c": 8.244, "beta": 109.14}, "sites": [["Nb", "4i", 0.3299, 0, 0.7752], ["Fe", "2a", 0, 0, 0], ["Fe", "4i", 0.3383, 0, 0.4466], ["Pt", "4i", 0.0096, 0, 0.3363], ["Pt", "4i", 0.3348, 0, 0.1123]], "relaxed_in": "r²SCAN", "starting_structure": "a calculated one from the Alexandria database"}, "ground_state": {"method": "r²SCAN", "program": "dft", "energy_above_hull_meV_per_atom": 72}, "notes_on_the_results": {"notes": ["By their coarse meshes of k-points, the list's energies can be several meV off.", "The polarisation is averaged over about 0.1 eV, and is negative since it favours the minority spin.", "The opposed moments on Nb are too small to count in the order's name, and over 0.5 μB they would make it ferrimagnetic.", "This is the lowest state found from 17 collinear starts. The list's distances and energies, per Fe, are from rougher runs with fewer k-points, on the structure relaxed from parallel spins. With the two compared states relaxed and with the full k-points, the best other state lies 58 meV per Fe higher. The list leaves out further states, from +98 up."]}}